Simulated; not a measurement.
{"formula": "BaAgTeF", "space_group": "P4/nmm", "property": "point defect", "of": {"defect": "interstitial H"}, "method": {"name": "r²SCAN+rVV10 supercell at one k-point, searched from several starting structures in PBEsol, relaxed in VASP, given its energies by single points in our DFT code, corrected for its size, and set against HSE06's band edges", "program": "VASP 6.6.1 for the supercells' structures, with our DFT code for their energies, our DFT code for the band edges and the permittivity, and pydefect 0.10.1 for the correction", "known_error": "Hydrogen's levels were 0.07 eV from measured ones on average in eight semiconductors; formation energies were 0.5 eV off for Schottky and Frenkel pairs, nearly all in halides, and a like calculation of neutral oxygen vacancies was 0.8 eV off. All those tests but the oxygen vacancies' had VASP's energies for the supercells, and not our DFT code's. The cells weren't relaxed again in our DFT code, which would usually change the energies only slightly."}, "notes": ["Charges from +1 to −1 were calculated, in a supercell of 48 atoms whose images lie 10.1 Å apart. There, at one mean-value k-point, away from Γ, VASP relaxed twelve defect structures with PBEsol, and then, with r²SCAN+rVV10, the best at each charge that the defect held. A relaxation stops, often at its first step in the second functional, once it is predicted to gain under 4 meV more in the first or 8 meV in the second, and that gain is counted. One that runs out of steps may have up to 50 meV left. The size correction (after Kumagai and Oba) uses a static permittivity of 12.3 to 13.2 by axis.", "H₂ is taken as no richer than at 1000 K and 1 bar, and all else is at 0 K. Steam and hydrogen's other gaseous compounds are counted only as solids at 0 K, so in a crystal that hydrogen reduces easily the true formation energy is higher.", "Only its likeliest places were calculated, so a lower one may have been missed. Only the nearest neighbours are listed, so longer bonds may be left out. HSE06 often makes so wide a gap too narrow, by a few tenths of an eV or, in the widest, by over 2 eV, so levels may lie further from one edge or both than is given, and one just inside the true gap may be missed. The edges' error also passes into the formation energies of charged states, and of those with a shallow or localised carrier.", "The remaining notes are on the crystal's structure and ground state.", "r²SCAN+rVV10 puts Cu's and Ag's filled d levels too high, so such a compound's gap is typically 0.6 to 1.1 eV too narrow, and can close.", "With spin–orbit coupling a gap in r²SCAN+rVV10 is usually too narrow, so it needn't be nearer the real one than the gap without."], "caution": "Some of these results are doubtful; see the notes after them.", "values": {"host_band_gap_eV": 2.52, "stable_charges": null, "transition_levels": [{"charges": "+1/0", "above_valence_band_eV": null, "below_conduction_band_eV": null}, {"charges": "0/-1", "above_valence_band_eV": null, "below_conduction_band_eV": null}], "formation_energy_with_fermi_level_at_valence_band_top_eV": {"+1": 1.28, "0": null, "-1": 3.52}, "formation_energy_with_fermi_level_in_mid_gap_eV": null, "growth_for_these_energies": {"favours_the_defect": "most", "chemical_potentials_from_elements_at_0_K_eV": {"H": -0.71}, "in_equilibrium_with": ["H₂ gas at 1000 K and 1 bar"]}}, "structure": {"origin_choice": 2, "cell": {"a": 4.529, "c": 9.544}, "sites": [["Ag", "2a", 0.75, 0.25, 0], ["Ba", "2c", 0.25, 0.25, 0.3538], ["Te", "2c", 0.25, 0.25, 0.8129], ["F", "2b", 0.75, 0.25, 0.5]], "relaxed_in": "r²SCAN+rVV10", "starting_structure": "a calculated one from the Materials Project"}, "ground_state": {"method": "r²SCAN+rVV10", "program": "our DFT code", "energy_above_hull_meV_per_atom": 0, "magnetic_order": "none"}, "notes_on_the_results": {"notes": ["Aligned by the mean electrostatic potential, HSE06's valence-band top lies 0.31 eV below r²SCAN+rVV10's, and its conduction-band bottom 0.16 eV above r²SCAN+rVV10's, whose gap is 2.05 eV with the supercell's settings. These values leave out spin–orbit coupling, which narrows the ground state's gap by 0.20 eV. Unless it is said below, a deep level stays put while those edges move, so its depth changes by that edge's shift.", "The formation energies and levels are from single points in our DFT code with r²SCAN+rVV10, at the same k-point, on the structures that VASP relaxed: the perfect cell's and the defect's at charges of +1, 0 and −1. The elements' energies are our DFT code's too, as the chemical potentials are. The structures, the spins, the orbitals that decide which states count and the trapped hole's binding are VASP's. So are r²SCAN's own gap and band edges above.", "The level (0/−1) isn't settled: at a charge of 0, the search for a trapped hole found only one that has at most a quarter of its orbital on any one atom, and whose depth this method can't give. Such a carrier can still be a small polaron that one atom shares with its neighbours. By r²SCAN or r²SCAN+rVV10, with the self-interaction taken out, most that we examined had over two thirds of their orbital on seven atoms. Whatever that state's energy, the charges +1 and −1 cross 1.12 eV above the valence-band top and 1.40 eV below the conduction-band bottom, so the acceptor level is at least that deep. The charge of +1 may not be stable at all, since the state at a charge of 0 may lie lower.", "At a charge of +1, it has 1 Te at 1.69 Å. At a charge of −1, it has 4 Ag at 2.15 to 2.31 Å and 1 Ba at 2.42 Å.", "These further numbers aren't settled. A state at a charge of 0 isn't counted, since a carrier might trap itself more deeply. If it is counted, then by r²SCAN+rVV10's own states, at +1, 0 and −1, (+1/0) lies 1.10 eV above the valence-band top, and (0/−1) lies 1.14 eV above the valence-band top. At a charge of 0 the search for a trapped hole found one that is bound by 1.26 eV, but only 16% of it lies on its leading atom. The distortion that traps the hole costs 0.40 eV, so that its light would peak at 0.85 eV.", "There is only a bound on the energy at a charge of 0, so the levels on either side aren't settled, and nor is the energy in mid-gap.", "These numbers aren't settled, and are only for information. The charges that came out stable are +1 and −1. With the Fermi level at the valence-band top, the formation energy came out at 3.44 eV or less at a charge of 0. A bound isn't a run's energy, but that of the next charge with a weakly bound carrier added. Counted from the valence-band top, the runs put the level (+1/−1) at 1.12 eV. In mid-gap the formation energy came out at 2.25 eV."]}, "run_times": {"this_property": ["Our DFT code, r²SCAN single point, 2 runs (8 atoms): 11 s (75 k-points) and 11 s (192 k-points) on 4 vCPUs (AMD EPYC).", "Our DFT code, r²SCAN single point with band energies, 2 runs (8 atoms, 75 k-points): 9 s (bands at 3 k-points) and 17 s (bands at 58 k-points) on 4 vCPUs (AMD EPYC).", "Our DFT code, HSE06 single point with band energies (8 atoms, 75 k-points, bands at 2 k-points): 44 s on 16 vCPUs (AMD EPYC).", "Our DFT code, r²SCAN single point with band energies (8 atoms, 147 k-points, bands at 4 k-points): 9 s on 4 vCPUs (AMD EPYC).", "Our DFT code, r²SCAN DFPT Γ-point phonons, permittivity and Born charges with their ground state (8 atoms, 72 k-points, further k-points of its own for the field's response): 36 s on 16 vCPUs (AMD EPYC).", "pydefect, finite-size charge corrections, 18 runs: 2 to 3 s each on 4 vCPUs, summing to 44 s.", "Our DFT code, r²SCAN+rVV10 single point, 4 runs (1 k-point): from 24 s (49 atoms, charged cell) to 57 s (49 atoms, spin-polarised) on 4 vCPUs (Intel Xeon), summing to 2.4 min.", "Our DFT code, r²SCAN+rVV10 single point with band energies (8 atoms, 147 k-points, bands at 4 k-points): 12 s on 4 vCPUs (Intel Xeon).", "Its runs, timed or not, include those on the perfect crystal, and any on an element, but not those behind its hull of competing phases."]}}